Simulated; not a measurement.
{"formula": "SiC", "space_group": "P6_3mc", "property": "self-trapping of a carrier as a small polaron", "of": {"carrier": "electron"}, "method": {"name": "r²SCAN supercell at one k-point, searched from several distortions in PBEsol, with the carrier's self-interaction avoided by taking its energy from an orbital of the distorted, neutral cell and its forces from a run with a twentieth of it", "program": "VASP 6.6.1, with our DFT code for the permittivities", "known_error": "In 34 cases in oxides and halides, of which only three were free holes, it agreed with measurement on whether a carrier traps itself."}, "notes": ["A starting distortion around a single atom was calculated for Si, and for no other element.", "Only a few of the crystal's bonds and sites were distorted, so a trap elsewhere isn't ruled out.", "The remaining notes are on the crystal's structure and ground state.", "The gap in r²SCAN is typically 20 to 30% too narrow, by our tests."], "caution": "The crystal's structure or ground state is in some doubt; see the notes after the results.", "structure": {"cell": {"a": 3.078, "c": 15.106}, "sites": [["Si", "2a", 0, 0, 0], ["Si", "2b", "1/3", "2/3", 0.1668], ["Si", "2b", "1/3", "2/3", 0.8333], ["C", "2a", 0, 0, 0.3746], ["C", "2b", "1/3", "2/3", 0.0418], ["C", "2b", "1/3", "2/3", 0.7083]], "relaxed_in": "r²SCAN", "starting_structure": "a measured one from the Crystallography Open Database"}, "values": {"trapping_energy_eV": 0.0}, "ground_state": {"method": "r²SCAN", "program": "our DFT code", "energy_above_hull_meV_per_atom": 0, "magnetic_order": "none"}, "notes_on_the_results": {"notes": ["The supercell has 108 atoms, and its images lie 9.2 Å apart. In that cell, at one mean-value k-point, away from Γ, VASP relaxed four starting distortions with PBEsol, in which none bound the electron, and then the likeliest of them with r²SCAN. In r²SCAN, at that k-point, the undistorted cell's lowest empty orbital is 52% on C and 48% on Si, counting only what lies within spheres about the atoms, which would miss much of it if it is s-like.", "No self-trapped electron was found. From the likeliest starting structure it spread too far to count as localised in both functionals, even when the forces that it exerts on the atoms were artificially increased. So the trapping energy is given as 0. A large polaron, wider than the cell, isn't ruled out.", "The remaining notes are on the crystal's structure and ground state.", "One structure of this formula that might lie lower, SiC (a second form in space group R3m, with 98 atoms in its primitive cell), went uncalculated, so the energy above the hull may be too low."]}, "run_times": {"this_property": ["Our DFT code, r²SCAN single point (12 atoms, 128 k-points): 3 s on 4 vCPUs (AMD EPYC).", "Our DFT code, r²SCAN DFPT Γ-point phonons, permittivity and Born charges with their ground state (12 atoms, 128 k-points, 128-point k-mesh for the density and further k-points of its own for the field's response): 23 s on 16 vCPUs (AMD EPYC)."]}}